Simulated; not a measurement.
{"formula": "TeSeI2", "space_group": "Cm", "property": "spin–orbit splittings at the band edges", "method": {"name": "r²SCAN with spin–orbit coupling", "program": "dft", "known_error": "In our tests on 11 semiconductors with no atom heavier than tellurium, r²SCAN's split-off energies were typically 5% under the measured ones (in Carrier and Wei, arXiv:cond-mat/0403409), while its gaps are usually too narrow, and its spin splittings have had only one test against measurement (Sakano et al., arXiv:1205.3005)."}, "notes": ["The bands, and so the gap, were made self-consistent with spin–orbit coupling, with no atom moved.", "Coordinates of k are in the reciprocal axes of the conventional cell.", "The remaining notes are on the crystal's structure and ground state.", "The ground state's two gaps alone don't show whether spin–orbit coupling has inverted the bands.", "With spin–orbit coupling a gap in r²SCAN+rVV10 is usually too narrow, unless the bands are inverted, so it needn't be nearer the real one than the gap without."], "caution": "Some of these results are doubtful; see the notes after them.", "values": {"r²SCAN_gap_without_the_coupling_eV": 0.42, "r²SCAN_gap_with_the_coupling_eV": 0.19, "valence_top_at": "near k = (0, 0.17, 0)", "conduction_bottom_at": "near k = (0.99, 0.03, 0)", "valence_spin_splitting_meV": 270, "conduction_spin_splitting_meV": 160, "conduction_spin_splitting_coefficient_α_eV_Å": 2.0}, "structure": {"cell": {"a": 12.516, "b": 3.999, "c": 6.455, "beta": 112.59}, "sites": [["Te", "2a", 0, 0, 0], ["Se", "2a", 0.4207, 0, 0.7112], ["I", "2a", 0.6359, 0, 0.4054], ["I", "2a", 0.8216, 0, 0.1676]], "relaxed_in": "r²SCAN+rVV10", "starting_structure": "a calculated one from the Alexandria database"}, "ground_state": {"method": "r²SCAN+rVV10", "program": "dft", "energy_above_hull_meV_per_atom": 72, "magnetic_order": "none"}, "notes_on_the_results": {"notes": ["In so narrow a gap the coupling may have inverted the bands, which this calculation doesn't check.", "r²SCAN's gap with the coupling, 0.19 eV, is well under HSE06's with spin–orbit coupling, 0.48, which can make the spin splittings many times too large.", "Without the coupling, neither edge is a threefold level that lies clear of the other bands, so no split-off energy is given.", "Spins at the valence edge: the band's two branches lie 271 meV apart, with their spins roughly along [1 0 2]. The edge is a valley away from the k-points at which time reversal makes them meet, so it has no linear coefficient. Of such points the band comes nearest to the edge at Γ, 172 meV lower, near which its branches part by 2αk, with α of 0.65 eV Å along [0 1 0], 0.54 along [1 0 −3], and next to nothing at right angles to both.", "Spins at the conduction edge: the band's two branches lie 156 meV apart. The edge lies 0.041 Å⁻¹ from the zone-boundary point k = (1, 0, 0), where time reversal makes them meet, and 44 meV lower than the band there. Near that point they part by 2αk, with a linear coefficient α of 2.05 eV Å along [0 1 0], 0.51 along [3 0 1], and next to nothing at right angles to both. The spins keep mostly to one axis, along [3 0 −2]. Their component along it makes up 95% of their squared length, with each direction of k weighted by its splitting squared. Rashba's pattern makes up 30% of the spins' squared length, with the same weights.", "The remaining notes are on the crystal's structure and ground state.", "The crystal's relaxation moved far from the starting structure.", "In r²SCAN+rVV10, a gap as narrow as this crystal's is often half the real one, or less."]}, "run_times": {"this_property": ["r²SCAN single point, 2 runs (4 atoms): 11 s (72 k-points) and 20 s (270 k-points) on 4 vCPUs (Intel Xeon).", "r²SCAN single point with band energies, 3 runs (4 atoms, 160 k-points): from 9 s (bands at 11 k-points) to 36 s (bands at 240 k-points) on 4 vCPUs (Intel Xeon), summing to 62 s.", "r²SCAN+SOC single point with band energies (4 atoms, 120 k-points, with a search for the band edges over many further k-points): 18 s on 16 vCPUs (Intel Xeon).", "Together these used 11 vCPU-minutes."]}}